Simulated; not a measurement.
{"formula": "Li4MgCo3O8", "space_group": "C2/m", "property": "Bader charges", "method": {"name": "r²SCAN+U (U = 2.3 eV on Co), with Bader's analysis of the density", "program": "our DFT code", "known_error": "In our tests on over 100 crystals, our DFT code's and VASP's mean charges of an element differed by 0.01 e in the median, and by about 0.3 e at most, in perchlorates, where our DFT code's match a calculation with all the electrons."}, "notes": ["Sites are numbered by element in the order of the structure's list, and are given only where an element's atoms differ by 0.05 e or more.", "A Bader charge is not an oxidation state: in a salt it's usually smaller, and in an alloy it also counts how the atoms share the space.", "Our own script averages the atoms' charges, and gives any maximum of the density on a bond between two like atoms of a non-metal or metalloid to those atoms.", "The remaining notes are on the crystal's structure and ground state.", "In our tests on oxides, the gap in r²SCAN with a U missed measured ones by 0.5 eV on average, and was about as often too wide as too narrow.", "r²SCAN+U can choose the wrong magnetic order, or give one to a crystal that really has none.", "With a U, an order of the d orbitals can distort a crystal far more than it really does."], "structure": {"cell": {"a": 9.809, "b": 5.669, "c": 5.713, "beta": 124.71}, "sites": [["Li", "2a", 0, 0, 0], ["Li", "2b", 0, 0.5, 0], ["Li", "4e", 0.25, 0.25, 0], ["Mg", "2c", 0, 0, 0.5], ["Co", "2d", 0, 0.5, 0.5], ["Co", "4f", 0.25, 0.25, 0.5], ["O", "4i", 0.2478, 0, 0.7262], ["O", "4i", 0.261, 0, 0.2818], ["O", "8j", 0.0118, 0.2657, 0.2793]], "relaxed_in": "r²SCAN+U (U = 2.3 eV on Co)", "starting_structure": "a calculated one from the Materials Project"}, "values": {"mean_charges_e": {"Li": 0.9, "Mg": 1.74, "Co": 1.53, "O": -1.24}, "charges_of_unlike_sites_e": {"Co1": 1.64, "Co2": 1.47, "O1": -1.32, "O2": -1.16, "O3": -1.24}, "mean_basin_volumes_Å3": {"Li": 2.8, "Mg": 4.1, "Co": 7.0, "O": 11.8}}, "ground_state": {"method": "r²SCAN+U", "program": "our DFT code", "energy_above_hull_meV_per_atom": 21, "magnetic_order": "antiferromagnetic"}, "notes_on_the_results": {"notes": ["The remaining notes are on the crystal's structure and ground state.", "The crystal's structure is within 0.1 Å of space group R-3m.", "The crystal's relaxation began in space group R-3m with 16 atoms in the primitive cell, and didn't keep that symmetry."]}, "run_times": {"this_property": ["Our DFT code, r²SCAN+U single point with Bader charges (32 atoms, 192 k-points, spin-polarised): 9.4 min on 16 vCPUs (Intel Xeon)."]}}